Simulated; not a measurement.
{"formula": "LiAgRuCl6", "space_group": "P-31c", "property": "magnetic ordering temperature, exchange couplings and magnons", "method": {"name": "r²SCAN fit to collinear orders' energies, with a classical Monte Carlo", "program": "The DFT code and UppASD 6.0.2", "known_error": "On insulators in our tests, it came within a quarter of the measured ordering temperature for 8 of 17, and was mostly too high."}, "notes": ["These values belong to the calculated collinear order, which may well not be the real one, and another order would have others.", "The couplings are from the energies of collinear orders, with the relaxed crystal held. 9 runs were made, in cells of up to 36 atoms. The k-meshes have 24 to 48 points. The order's distortion, which is averaged out of the structure, is left out of these runs too. It lowers the calculated order, so the model can understate that order's stability and its ordering temperature.", "The Curie–Weiss temperature is much rougher than an ordering temperature, and can have the wrong sign where couplings compete.", "With the same couplings, quantum spins S would have mean-field and Curie–Weiss temperatures (S + 1)/S times as large as these classical ones.", "The remaining notes are on the crystal's structure and ground state.", "r²SCAN can choose the wrong magnetic order, or give one to a crystal that really has none."], "caution": "Some of these results are doubtful; see the notes after them.", "structure": {"cell": {"a": 6.26, "c": 11.584}, "sites": [["Li", "2c", "1/3", "2/3", 0.25], ["Ag", "2b", 0, 0, 0], ["Ru", "2d", "2/3", "1/3", 0.25], ["Cl", "12i", 0.0214, 0.3673, 0.6333]], "relaxed_in": "r²SCAN", "starting_structure": "a calculated one from the Alexandria database"}, "values": {"neel_temperature_K": null}, "ground_state": {"method": "r²SCAN", "program": "dft", "energy_above_hull_meV_per_atom": 1, "magnetic_order": "antiferromagnetic"}, "notes_on_the_results": {"notes": ["The fit is too poor for any of the figures below to be given as a value. Such a misfit comes from couplings of more than two spins, from orbitals that are filled differently in different orders, or from longer couplings than could be fitted.", "They are fitted to E = −Σ J e·e over pairs of unit vectors, so a positive J favours parallel spins. There are 3 couplings, out to 9.3 Å, which take in those of longer bonds. Of the couplings, 2 are too small to tell from none, and taken as none. The fit misses the energies by 3.2 meV per spin, where those energies span 9.4 meV per spin. The spins are Ru 2.0 μB, by the orders' net moments.", "The chief couplings in meV, each with the first atom's number of such neighbours and how their spins lie: Ru–Ru −0.60 (6 at 6.83 Å, opposed).", "All of one atom's couplings add up to: Ru +3.62 meV. In such a sum each counts as positive where it favours this order. In the model, parallel spins lie 3.6 meV per spin above this order, with the structure held.", "In the model this order is stable against every small turn, so no spiral, canting or other order lies lower.", "In a classical Monte Carlo (UppASD) it orders at 10 K, against 14 K in mean field. The Curie–Weiss temperature is −14 K for these classical spins.", "Magnons, by UppASD's linear spin-wave theory without anisotropy: their band is 3.6 meV wide, and long waves travel at 3.2 km/s in the fastest direction and 1.4 in the slowest.", "The remaining notes are on the crystal's structure and ground state.", "The pattern of the opposed spins is in doubt, since the order that was lowest in rougher runs seems to lack a change of structure by which the ground state gained.", "A distortion to a lower symmetry strains the crystal by up to 0.4% and shifts atoms by up to 0.03 Å, which is averaged out in the structure that is given.", "Without a U, the gap in r²SCAN of a compound with moments on an open d shell can be several times too narrow.", "The ground state leaves out spin–orbit coupling, which is strong on Ru, and can change or remove the moments, and with them the order and any gap."]}, "run_times": {"this_property": ["r²SCAN single point, 9 runs (36 atoms, spin-polarised): from 17 s to 59 s (both of those: 24 k-points) on 16 vCPUs (Intel Xeon), summing to 5.9 min.", "UppASD, classical Heisenberg Monte Carlo temperature scan with the model's ground state and spin waves (4 spins and 12 couplings per cell, supercells of some thousands of spins): 15 s on 16 vCPUs (Intel Xeon).", "Together these used 98 vCPU-minutes."]}}